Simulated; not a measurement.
{"formula": "Cs3NpSn2Te6", "space_group": "C2/m", "property": "relaxed structure and formation energy", "method": {"name": "r²SCAN+rVV10", "program": "dft", "known_error": "On compounds of Pa to Cm in our tests, with or without rVV10, it missed over 50 measured formation enthalpies by 0.07 to 0.08 eV per atom and 147 volumes by 2.2% on average."}, "notes": ["A learned potential took the relaxation's first steps, and DFT finished it. No distortion of lower symmetry was looked for, except any that an order of spins or orbitals brings, so the crystal may be unstable against one.", "The values with spin–orbit coupling rest on a further run, with no atom moved and the spins started along c. All the others leave it out. With Pa to Cm we haven't tested the coupling's effect on the formation energy against measurement, and it can differ much between functionals and between programs.", "The hull is built from a list of measured and predicted phases of these elements, in the same method. Most of those were relaxed by a learned potential and then loosely by DFT, which in a few left the potential's cell as it was.", "In our tests the cohesive energies of Th to Cm missed by up to 1 eV per atom.", "The states at the Fermi level are averaged over about 0.1 eV.", "A label such as Cs1 counts that element's sites, in the structure's order.", "The formation energy is relative to bcc Cs, α-Np, grey Sn and trigonal Te.", "Our list of phases has no other structure of this formula, so none was compared.", "A partly filled 5f shell has several states in r²SCAN, and a calculation can end in one that is up to 0.1 eV per atom above the lowest, with another gap and another ranking of the magnetic orders. In our tests, r²SCAN's volumes for metals with moments on uranium, plutonium or americium ran from 6% too small to 15% too large.", "The moments on neptunium are the spins alone, without the orbital moment, which opposes the spin and is usually as large or larger. The real moments on neptunium, and their order, may be quite different, and in many such metals they vanish.", "Neptunium has no stable isotope, so this crystal is radioactive.", "DFT can miss strong correlation in the 5f bands of neptunium, so the real states at the Fermi level may be quite different.", "r²SCAN+rVV10 can give a metal moments that are too large, or that the real one lacks, and can choose the wrong order."], "caution": "Some of these results are doubtful; see the notes after them.", "values": {"formation_energy_eV_per_atom": -0.91, "energy_above_hull_meV_per_atom": 63, "cohesive_energy_eV_per_atom": 3.34, "band_gap_eV": 0.0, "states_at_fermi_level_per_eV_per_atom": 0.41, "unenhanced_sommerfeld_coefficient_mJ_per_K2_per_mol_of_atoms": 0.97, "density_g_per_cm3": 5.71, "volume_Å3_per_atom": 39.7, "magnetic_order": "antiferromagnetic", "kind_of_order_is_decided_in_this_method": false, "net_moment_μB_per_formula_unit": 0.0, "formation_energy_with_spin_orbit_eV_per_atom": -0.904, "band_gap_with_spin_orbit_eV": 0.0, "states_at_fermi_level_with_spin_orbit_per_eV_per_atom": 0.41, "dimensions_of_bonding": 3, "is_polar": false, "nearest_neighbours_Å": {"Np–Te": 3.06, "Sn–Te": 3.14, "Cs–Te": 3.78}, "neighbours": {"Cs1": "6 Te (4 at 3.79 and 2 at 3.84 Å)", "Cs2": "6 Te (2 at 3.78 and 4 at 3.81 Å)", "Np": "6 Te at 3.06 Å [NpTe₆ octahedron, angles 86 to 94°]", "Sn": "6 Te at 3.14 Å [SnTe₆ octahedron, angles 83 to 95°]", "Te1": "1 Np at 3.06 Å, 2 Sn at 3.14 Å and 3 Cs (2 at 3.81 and 1 at 3.84 Å)", "Te2": "1 Np at 3.06 Å, 2 Sn at 3.14 Å and 3 Cs (1 at 3.78, 1 at 3.79 and 1 at 3.81 Å)"}, "lowest_mixture_of_other_formulas": [{"formula": "Cs3SnTe3", "space_group": "C2/c", "share_of_atoms": 0.583, "formation_energy_eV_per_atom": -1.072, "structure_is_from": "the Materials Project"}, {"formula": "NpTe2", "space_group": "Immm", "share_of_atoms": 0.25, "formation_energy_eV_per_atom": -1.203, "structure_is_by_analogy": true}, {"formula": "SnTe", "space_group": "Fm-3m", "share_of_atoms": 0.167, "formation_energy_eV_per_atom": -0.283, "structure_is_from": "the Materials Project"}], "energy_above_that_mixture_meV_per_atom": 63}, "structure": {"cell": {"a": 7.919, "b": 13.708, "c": 9.162, "beta": 106.67}, "sites": [["Cs", "2a", 0, 0, 0], ["Cs", "4g", 0, 0.3284, 0], ["Np", "2d", 0, 0.5, 0.5], ["Sn", "4h", 0, 0.166, 0.5], ["Te", "4i", 0.2385, 0, 0.6898], ["Te", "8j", 0.2249, 0.3374, 0.6875]], "relaxed_in": "r²SCAN+rVV10", "before_relaxation": {"source": "a calculated one from the Alexandria database", "space_group": "C2/m", "cell": {"a": 8.122, "b": 14.047, "c": 9.131, "beta": 107.12}, "sites": [["Cs", "2a", 0, 0, 0], ["Cs", "4g", 0, 0.3261, 0], ["Np", "2d", 0, 0.5, 0.5], ["Sn", "4h", 0, 0.1655, 0.5], ["Te", "4i", 0.2471, 0, 0.6879], ["Te", "8j", 0.2194, 0.3418, 0.6847]]}}, "notes_on_the_results": {"notes": ["Through its 6 Te, Np shares edges with 6 Sn. Through its 6 Te, Sn shares edges with 3 Np and 3 Sn. That count leaves out Cs.", "The magnetic order is undecided, since the lowest states are too close to rank with confidence."]}, "run_times": {"relaxation_and_ground_state": ["The learned potential PET-OMat, first guess at the structure, which DFT may not use (12 atoms): 11 s on 4 vCPUs (AMD EPYC).", "r²SCAN+rVV10 single point (12 atoms, 3×3×3 k-mesh, spin-polarised): 2.0 min on 4 vCPUs (Intel Xeon).", "r²SCAN+rVV10 single point, 9 runs (spin-polarised, light settings): from 51 s (12 atoms, 80 k-points) to 2.1 min (24 atoms, 42 k-points) on 16 vCPUs, summing to 12 min.", "r²SCAN+rVV10 single point (24 atoms, 96 k-points, spin-polarised): 9.0 min on 32 vCPUs (Intel Xeon).", "r²SCAN+rVV10 relaxation, 4 runs (spin-polarised): from 5.3 min (24 atoms, 96 k-points, 2 steps) to 8.8 min (24 atoms, 50 k-points, 6 steps) on 16 vCPUs (Intel Xeon), summing to 31 min.", "r²SCAN+rVV10 relaxation, 2 runs (24 atoms, spin-polarised): 11 min (96 k-points, 2 steps) and 24 min (50 k-points, 6 steps) on 32 vCPUs (Intel Xeon).", "r²SCAN+rVV10 single point with band energies (24 atoms, 96 k-points, bands at 96 k-points, spin-polarised): 6.1 min on 16 vCPUs (Intel Xeon).", "r²SCAN+rVV10 single point with density of states (24 atoms, 30 k-points, 240-point k-mesh for the density of states, spin-polarised): 4.6 min on 16 vCPUs (Intel Xeon).", "r²SCAN+rVV10+SOC single point with density of states (24 atoms, 30 k-points, 240-point k-mesh for the density of states): 84 min on 16 vCPUs (Intel Xeon).", "Together these used 61 vCPU-hours."]}}